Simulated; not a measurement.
{"formula": "Ba2Ru7O18", "space_group": "P-1", "property": "pair of antisites", "of": {"defect": "Ba and Ru on each other's sites", "charge": 0}, "method": {"name": "r²SCAN supercell, relaxed in a fixed cell", "program": "dft", "known_error": "It wasn't checked against measurement; in seven tests a larger cell changed it by up to 0.34 eV, and may change it by more where the two atoms aren't neighbours or leave their sites."}, "notes": ["Only the neutral defect was calculated, though in a crystal with a gap a charged one may cost less.", "An element's sites are numbered in the order in which the structure lists them.", "The remaining notes are on the crystal's structure and ground state.", "A non-collinear magnetic order, of which none was calculated, may be lower.", "r²SCAN can choose the wrong magnetic order, or give one to a crystal that really has none."], "caution": "The crystal's structure or ground state is in some doubt; see the notes after the results.", "structure": {"cell": {"a": 6.775, "b": 7.16, "c": 7.506, "alpha": 93.48, "beta": 94.39, "gamma": 115.28}, "sites": [["Ba", "2i", 0.3192, 0.6909, 0.1254], ["Ru", "1a", 0, 0, 0], ["Ru", "2i", 0.1759, 0.3841, 0.6998], ["Ru", "2i", 0.1973, 0.8772, 0.6823], ["Ru", "2i", 0.3917, 0.2775, 0.3822], ["O", "2i", 0.085, 0.2675, 0.9146], ["O", "2i", 0.0868, 0.7688, 0.4458], ["O", "2i", 0.1, 0.1298, 0.2529], ["O", "2i", 0.0999, 0.6011, 0.7702], ["O", "2i", 0.2728, 0.9942, 0.9277], ["O", "2i", 0.2903, 0.1738, 0.612], ["O", "2i", 0.3169, 0.512, 0.4854], ["O", "2i", 0.4801, 0.5605, 0.81], ["O", "2i", 0.4927, 0.913, 0.6674]], "relaxed_in": "r²SCAN", "starting_structure": "a calculated one from the Materials Project"}, "values": {"energy_to_exchange_two_nearby_atoms_eV": null}, "ground_state": {"method": "r²SCAN", "program": "dft", "energy_above_hull_meV_per_atom": 0, "magnetic_order": "antiferromagnetic"}, "notes_on_the_results": {"notes": ["Its energy isn't settled. It changes the moments of atoms over 5.1 Å away by up to 0.4 μB, so the supercell has left the crystal's magnetic state. In a supercell of 108 atoms that repeats every 9.9 Å, the calculation gave 4.84 eV for the exchange of Ba–Ru4 (4.33 Å). A lone swap's energy in this crystal may be very different, so nothing here counts as a value. A learned potential (PET-OMat) gave DFT its first guess.", "The remaining notes are on the crystal's structure and ground state.", "Against the structure on which the magnetic orders were first compared, the lowest one's relaxation shifts atoms by up to 0.07 Å.", "Without a U, the gap in r²SCAN of a compound with moments on an open d shell can be several times too narrow.", "The ground state leaves out spin–orbit coupling, which is strong on Ru, and can change or remove the moments, and with them the order and any gap."]}, "run_times": {"this_property": ["The learned potential PET-OMat, relaxations of a supercell with an antisite pair (108 atoms, 9 defect positions): 2.0 min on 16 vCPUs (AMD EPYC).", "r²SCAN relaxation in a fixed cell, 5 runs (108 atoms, 12 k-points, spin-polarised): from 3.9 min (9 steps) to 11 min (18 steps) on 16 vCPUs (AMD EPYC), summing to 31 min.", "r²SCAN single point, 13 runs (spin-polarised): from 25 s (54 atoms, 24 k-points) to 9.8 min (108 atoms, 40 k-points) on 16 vCPUs, summing to 44 min.", "Together these used 21 vCPU-hours.", "Its runs, timed or not, include those on the perfect crystal."]}}